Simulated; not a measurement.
{"formula": "Y2WO6", "space_group": "P2_12_12_1", "property": "effective masses", "method": {"name": "r²SCAN without spin–orbit coupling or phonons, as the bare bands' conductivity masses, averaged over each edge's carriers at 300 K", "program": "The DFT code and BoltzTraP2 26.3.1"}, "notes": ["A carrier's mass is the harmonic mean over directions.", "The distance to the next band is the least at one k-point, among the states within 0.1 eV of the edge.", "Spin–orbit coupling on its heavy atoms can change the masses markedly.", "Coordinates of k are in the reciprocal axes of the conventional cell.", "The remaining notes are on the crystal's structure and ground state.", "A real form can lie above another if it is made at high pressure or temperature. DFT can also misrank two forms, as r²SCAN puts rutile above anatase, and hcp Co above bcc.", "In a wide-gap oxide of Ti, V, Nb, Ta, Mo or W, the gap in r²SCAN is typically 0 to 15% below the measured edge of absorption, by our tests."], "caution": "Some of these results are doubtful; see the notes after them.", "values": {"electron_mass_mₑ": 4.4, "electron_masses_by_direction_mₑ": {"along a": 3.0, "along b": 3.3, "along c": 27}, "electron_density_of_states_mass_mₑ": 4.5, "effective_density_of_conduction_states_at_300_K_per_cm3": 2.4e+20, "conduction_bottom_at": "Γ", "distance_to_the_next_conduction_band_eV": 0.0, "hole_mass_mₑ": 6.3, "hole_masses_by_direction_mₑ": {"along a": 2.9, "along b": 15, "along c": 17}, "hole_density_of_states_mass_mₑ": 7.2, "effective_density_of_valence_states_at_300_K_per_cm3": 4.8e+20, "valence_top_at": "zone-boundary point k = (0, 0.5, 0.5)", "distance_to_the_next_valence_band_eV": 0.0}, "structure": {"cell": {"a": 5.231, "b": 8.58, "c": 20.807}, "sites": [["Y", "4a", 0.0082, 0.2478, 0.3006], ["Y", "4a", 0.0427, 0.0859, 0.0652], ["Y", "4a", -0.0399, 0.2448, 0.568], ["Y", "4a", 0.0887, 0.1042, 0.8346], ["W", "4a", 0.0142, 0.4773, 0.811], ["W", "4a", 0.0675, 0.4813, 0.0569], ["O", "4a", 0.1023, 0.817, 0.4014], ["O", "4a", 0.1226, 0.8267, 0.633], ["O", "4a", 0.1791, 0.6218, 0.753], ["O", "4a", 0.2861, 0.6207, 0.0025], ["O", "4a", 0.1785, 0.1091, 0.3804], ["O", "4a", 0.2722, 0.5545, 0.8711], ["O", "4a", 0.2262, 0.3181, 0.7784], ["O", "4a", 0.2544, 0.9717, 0.7503], ["O", "4a", 0.2405, 0.3249, 0.016], ["O", "4a", 0.1851, 0.0457, 0.502], ["O", "4a", 0.208, 0.1263, 0.6407], ["O", "4a", 0.2928, 0.5482, 0.1212]], "relaxed_in": "r²SCAN", "starting_structure": "a calculated one from the Alexandria database"}, "ground_state": {"method": "r²SCAN", "program": "dft", "energy_above_hull_meV_per_atom": 25, "magnetic_order": "none"}, "notes_on_the_results": {"notes": ["Two bands meet at the valence top, to within 5 meV.", "With spin–orbit coupling the conduction bottom is at a point near k = (0, 0, 0.17), so the electrons' masses may differ from these.", "The remaining notes are on the crystal's structure and ground state.", "The crystal's relaxation moved far from the starting structure.", "The crystal lies 25 meV per atom above another structure of this formula, one from the Materials Project in space group P2/c."], "on_the_method": {"known_error": "We have no test on bands as narrow as its electrons' and holes', whose masses depend strongly on the functional, and whose real carriers often hop as small polarons."}}, "run_times": {"this_property": ["r²SCAN single point with band energies, 8 runs (72 atoms, 12 k-points): from 23 s (bands at 20 k-points) to 13 min (bands at 160 k-points) on 16 vCPUs, summing to 30 min.", "BoltzTraP2, band interpolation and Boltzmann transport (72 atoms, 36 bands, 109 irreducible k-points): 5 s on 4 vCPUs (AMD EPYC).", "Together these used 8.1 vCPU-hours."]}}